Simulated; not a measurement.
{"formula": "Ba5Pt2Au2", "space_group": "Cmce", "property": "Bader charges", "method": {"name": "r²SCAN, with Bader's analysis of the density", "program": "our DFT code", "known_error": "In our tests on over 100 crystals, our DFT code's and VASP's mean charges of an element differed by 0.01 e in the median, and by about 0.3 e at most, in perchlorates, where our DFT code's match a calculation with all the electrons."}, "notes": ["Sites are numbered by element in the order of the structure's list, and are given only where an element's atoms differ by 0.05 e or more.", "A Bader charge is not an oxidation state: in a salt it's usually smaller, and in an alloy it also counts how the atoms share the space.", "Our own script averages the atoms' charges, and gives any maximum of the density on a bond between two like atoms of a non-metal or metalloid to those atoms.", "Electrons between the atoms, as in an electride, count as an atom's unless the density has a maximum there.", "The values leave out spin–orbit coupling."], "values": {"mean_charges_e": {"Ba": 1.18, "Pt": -1.59, "Au": -1.35}, "charges_of_unlike_sites_e": {"Ba1": 1.13, "Ba2": 1.19}, "mean_basin_volumes_Å3": {"Ba": 28.9, "Pt": 36.5, "Au": 42.9}}, "structure": {"cell": {"a": 16.552, "b": 8.58, "c": 8.549}, "sites": [["Ba", "4a", 0, 0, 0], ["Ba", "16g", 0.132, 0.1671, 0.3363], ["Pt", "8f", 0, 0.1249, 0.6235], ["Au", "8d", 0.2018, 0, 0]], "relaxed_in": "r²SCAN", "starting_structure": "a calculated one from the Alexandria database"}, "ground_state": {"method": "r²SCAN", "program": "our DFT code", "energy_above_hull_meV_per_atom": 14, "magnetic_order": "none"}, "run_times": {"this_property": ["Our DFT code, r²SCAN single point with Bader charges (18 atoms, 144 k-points): 24 s on 16 vCPUs (AMD EPYC)."]}}